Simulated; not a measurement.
{"material": "amorphous Zr₆₆.₇Co₃₃.₃", "nominal_atomic_percent": {"Co": 33.3, "Zr": 66.7}, "how_its_cells_were_made": "The learned potential PET-OMat-S 1.0 cooled 6 melts of about 102 atoms (starting temperature 1800 to 1900 K) at 14 to 15 K/ps, with its pressure corrected to DFT's, to 45% of their starting temperature, and then to 300 K in a few ps. VASP, in r²SCAN at one k-point, with collinear spin from a ferromagnetic start, then relaxed each glass's atoms and volume at 0 K. So fast a quench leaves more disorder than a real glass has, and the composition may really crystallise or unmix.", "cell": "Number 6 of 6. One cell's values scatter about the glass's.", "atoms_in_the_cell": {"Co": 34, "Zr": 68}, "structure": {"method": "A learned potential's quench, relaxed in r²SCAN by VASP.", "cubic_cell_side_angstrom": 12.384, "positions_angstrom": {"Co": [[12.3, 6.1, 4.88], [2.65, 2.65, 5.01], [5.14, 4.08, 7.79], [4.43, 7.49, 4.52], [4.82, 9.26, 0.23], [11.94, 8.3, 6.97], [6.0, 0.42, 9.37], [11.74, 8.85, 1.63], [2.34, 10.15, 7.12], [7.6, 0.43, 4.3], [7.91, 4.46, 4.44], [0.63, 2.92, 8.46], [10.36, 9.71, 5.37], [11.18, 12.11, 8.35], [11.41, 1.3, 4.38], [7.76, 7.86, 2.1], [4.45, 1.4, 1.56], [4.86, 2.71, 9.93], [9.47, 2.17, 10.91], [0.76, 6.96, 8.88], [2.93, 8.42, 9.07], [2.63, 0.02, 6.11], [8.56, 9.58, 10.71], [1.07, 10.56, 2.88], [1.79, 12.3, 11.11], [10.42, 5.38, 3.78], [11.71, 1.08, 1.88], [5.67, 11.04, 4.21], [8.4, 2.98, 0.85], [9.8, 5.04, 8.29], [2.59, 5.89, 1.67], [6.81, 10.31, 8.79], [11.28, 5.64, 12.12], [6.59, 4.82, 0.27]], "Zr": [[6.45, 10.87, 11.37], [3.56, 11.4, 1.7], [7.23, 2.33, 5.67], [11.83, 1.14, 10.9], [10.02, 3.74, 5.66], [1.5, 0.55, 3.69], [3.82, 6.97, 12.0], [4.41, 3.69, 12.35], [10.83, 7.29, 9.35], [5.18, 6.01, 2.26], [7.0, 6.83, 4.52], [2.97, 10.23, 4.47], [0.32, 11.12, 0.62], [1.21, 0.21, 8.62], [0.13, 11.11, 6.05], [2.83, 5.71, 9.5], [8.6, 5.33, 1.88], [9.63, 0.39, 0.43], [10.88, 10.3, 10.89], [0.42, 1.86, 6.28], [0.27, 3.57, 3.66], [10.86, 11.32, 3.28], [9.84, 8.05, 3.19], [8.73, 12.32, 9.64], [8.07, 10.31, 4.4], [4.64, 0.86, 4.34], [10.35, 2.46, 8.46], [2.02, 7.63, 6.7], [0.75, 7.57, 11.5], [11.01, 3.27, 0.8], [4.23, 0.54, 11.4], [9.95, 7.12, 6.17], [6.61, 11.97, 6.9], [7.59, 5.26, 7.15], [10.05, 7.66, 12.36], [2.41, 2.63, 10.11], [4.81, 6.48, 7.07], [8.98, 4.64, 10.93], [8.08, 7.4, 9.48], [6.63, 12.34, 1.98], [0.68, 9.63, 8.92], [4.17, 1.78, 7.44], [5.03, 4.22, 5.17], [4.82, 9.37, 6.29], [12.09, 5.26, 7.33], [0.14, 8.61, 4.3], [2.51, 6.02, 4.19], [12.22, 6.32, 2.05], [2.87, 9.91, 11.23], [6.45, 3.06, 2.59], [2.34, 8.48, 1.85], [4.02, 11.26, 8.66], [6.96, 1.9, 11.69], [2.42, 4.26, 6.83], [7.17, 2.59, 8.7], [12.05, 4.46, 10.19], [5.31, 8.44, 9.55], [3.25, 3.36, 2.69], [9.74, 0.32, 6.04], [5.89, 5.18, 10.1], [5.5, 9.12, 2.7], [1.51, 4.57, 0.08], [1.7, 1.53, 0.73], [6.84, 7.56, 12.28], [9.95, 10.02, 7.89], [9.33, 2.07, 3.15], [8.74, 10.02, 1.04], [7.44, 8.68, 6.94]]}}, "density": {"method": "The volume that VASP's r²SCAN gave after the learned potential's quench.", "known_error": "Against 31 measured amorphous metals it was 3% high on average, and its root-mean-square error in a change was 9%.", "g_per_cm3": 7.18}}